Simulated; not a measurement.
{"molecule": "BF(NH3)", "what": "The cross section and rate for the ionisation of amminefluoroboron by electrons, with its polarisability, in the gas", "formula": "H3BFN", "ligands": {"NH3": "ammine"}, "about": "Each species is calculated as one molecule in vacuum, in its lowest form found. Molecules are chosen to fill series, and some have never been made.", "note": "BF(NH3) has its NH3 only loosely held, 2.8 Å from B at the nearest, with no true bond.", "series": ["The ions of MF(NH3), in the gas", "The ions of B(NH3)X, in the gas", "The ions of BFₙ(NH3), in the gas"], "method": {"structure": "The lowest form found of the neutral, a singlet, from starts that the learned potential OrbMol-v2 proposed. It was relaxed in ωB97X-D3(BJ), in PySCF.", "cross_section": "The binary-encounter-Bethe (BEB) model of Kim and Rudd (Phys. Rev. A 50, 3954), a formula with no fitted constant, on the binding and kinetic energies of Hartree–Fock orbitals from PySCF 2.15.1. Those are in def2-TZVP. The level with the largest share (94%) of the orbital that ωB97X-D3(BJ)'s ion lacks is moved to ωB97M-V's vertical ionisation energy, as is any that lies above that, and the others keep Hartree–Fock's energies, which are often too deep. The rates depend strongly on those levels, so they're rougher than the peak. It's the total over all the ions that a collision gives, but leaves out excitation followed by autoionisation. Orbitals of like energies are listed together.", "on_G₀W₀'s_levels": "The same sum, on ωB97X-D3(BJ)'s orbitals in that basis, with their binding energies from PySCF's G₀W₀ (density-fitted, by analytic continuation), and with no level moved. Each estimates a band of the photoelectron spectrum, without spin–orbit coupling, though beyond about 20 eV a real band often breaks up into satellites. Levels that DFT puts deeper than 40 eV only keep DFT's energies, and are marked so. A level's make-up is Löwdin's, in the free atoms' orbitals.", "dipole_and_polarisability": "ωB97M-V without its VV10 term, in PySCF, with all electrons in x2c-TZVPPall and diffuse functions. The polarisability is the electronic part alone, from the dipole in small static fields."}, "checks_against_measurements": ["On 13 measured peak cross sections of main-group molecules (etchants, CO2 and halides of Si, Ga, Ge and Sn), BEB on Hartree–Fock's levels is off by a mean of 1.54 Å² (20.6%), and it misses the limits that were set beforehand (20% in values, 50% in their differences, and 85% of those with the right sign). Its mean signed error is -9.8%, and its largest is 3.71 Å². Its differences between related molecules are 38% off, and 10 of the 11 that are clearly not zero have the right sign. On those 13, BEB on G₀W₀'s levels is off by 22.7%, and misses the limits too. On 7 more (alcohols, oxides of nitrogen and C2H2), which are too few to judge, the two are off by 12.5% and 20.6%, or 16.1% and 19.5% with a rough value for SiMe4.", "The rates, and the cross sections away from the peak, aren't checked.", "On 240 measured photoelectron bands up to 20 eV, of 50 small closed-shell molecules with no metal (matched in order), G₀W₀ is off by a mean of 0.24 eV (1.6%) and at most 1.0 eV, which passes the limit of 3% that was set beforehand. On 58 measured first bands of closed shells, many with heavy atoms, G₀W₀ is off by a mean of 0.15 eV (1.3%) and at most 0.5 eV, which passes the limit of 3% that was set beforehand. Radicals' aren't checked.", "On 16 measured polarisabilities (of hydrides, halides, three metallocenes and OsO4), ωB97M-V is off by a mean of 0.31 Å³ (3.6%), which passes the limit of 6% that was set beforehand, as do its trends. It had no case like this one, so this counts as unchecked."], "vertical_ionisation_energy_eV": {"ωB97M-V": 9.58, "PBE0-D3(BJ)": 9.27, "r²SCAN-D4": 9.06, "B2GP-PLYP-D3(BJ)": 9.5, "CCSD(T)": 9.82}, "Hartree–Fock_orbitals_[binding_eV,kinetic_eV,electrons]": [[10.0, 30.8, 2, "moved to the ionisation energy"], [12.4, 39.7, 2], [17.5, 35.6, 4], [19.4, 80.9, 4], [22.3, 83.8, 2], [31.4, 48.8, 2], [45.3, 104.0, 2], [209.1, 297.1, 2], [423.2, 601.9, 2], [716.9, 1013.3, 2]], "BEB_cross_section_Å²": {"10 eV": 0.0621, "12 eV": 0.371, "15 eV": 0.971, "20 eV": 1.96, "30 eV": 3.78, "50 eV": 5.41, "70 eV": 5.87, "100 eV": 5.85, "200 eV": 4.84, "500 eV": 2.95, "1000 eV": 1.82}, "its_peak": {"eV": 82, "Å²": 5.92}, "BEB_rate_coefficient_for_Maxwellian_electrons_m³_per_s": {"kT = 2 eV": {"value": 1.8e-16, "with_the_methods'_highest_and_lowest_ionisation_energies": [1.6e-16, 2.4e-16]}, "kT = 3 eV": {"value": 1.3e-15, "with_the_methods'_highest_and_lowest_ionisation_energies": [1.2e-15, 1.6e-15]}, "kT = 5 eV": {"value": 7.8e-15, "with_the_methods'_highest_and_lowest_ionisation_energies": [7.3e-15, 8.8e-15]}, "kT = 10 eV": {"value": 3.9e-14, "with_the_methods'_highest_and_lowest_ionisation_energies": [3.8e-14, 4.2e-14]}}, "on_G₀W₀'s_levels": {"G₀W₀_levels_[binding_eV,kinetic_eV,electrons,make-up]": [[9.8, 35.1, 2, "56% B 2s"], [11.5, 38.7, 2, "69% N 2p"], [16.8, 36.5, 4, "64% N 2p, 33% H 1s"], [17.6, 80.6, 4, "90% F 2p"], [20.4, 85.0, 2, "86% F 2p"], [27.9, 49.6, 2, "59% N 2s, 36% H 1s"], [39.4, 104.7, 2, "82% F 2s"], [188.5, 296.4, 2, "100% B 1s", "DFT's"], [391.9, 601.4, 2, "100% N 1s", "DFT's"], [675.3, 1012.8, 2, "100% F 1s", "DFT's"]], "BEB_cross_section_Å²": {"10 eV": 0.028, "12 eV": 0.34, "15 eV": 0.972, "20 eV": 2.1, "30 eV": 4.06, "50 eV": 5.81, "70 eV": 6.3, "100 eV": 6.27, "200 eV": 5.18, "500 eV": 3.15, "1000 eV": 1.94}, "its_peak": {"eV": 82, "Å²": 6.35}, "BEB_rate_coefficient_for_Maxwellian_electrons_m³_per_s": {"kT = 2 eV": 1.7e-16, "kT = 3 eV": 1.3e-15, "kT = 5 eV": 8e-15, "kT = 10 eV": 4.2e-14}, "agreement": "Its first level, at 9.78 eV, is 2% above ωB97M-V's vertical ionisation energy. Its peak is 7% above that on Hartree–Fock's levels, and its rate at kT = 3 eV is 1% below theirs."}, "in_ωB97M-V": {"dipole_moment_D": 2.29, "mean_polarisability_Å³": 5.41}, "atoms_in_ωB97X-D3(BJ)_Å": "B 0.000 0.000 0.000; F 1.134 -0.556 -0.175; N 1.005 2.459 -0.910; H 0.104 2.749 -1.272; H 1.709 2.697 -1.599; H 1.188 3.011 -0.079", "run_times": ["ωB97X-D3(BJ) relaxations of a neutral species, with its vibrations, and its single points in four functionals and with spin–orbit coupling, and its ions at that structure, its Hartree–Fock orbitals and its dipole in small fields, in PySCF (6 atoms): 160 s on 4 vCPUs (AMD EPYC).", "ωB97X-D3(BJ) single points of a neutral and its cation, with the neutral's Hartree–Fock orbitals and G0W0 levels, in PySCF (6 atoms): 13 s on 4 vCPUs (AMD EPYC)."]}